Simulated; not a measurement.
{"formula": "Cu2Ga2SeS3", "space_group": "C2", "property": "lattice thermal conductivity", "of": {"temperature_K": 600}, "method": {"name": "the phonons' Boltzmann equation with three-phonon, four-phonon and isotope scattering, and wave-like tunnelling between branches, on forces from r²SCAN", "program": "The DFT code, phono3py 4.13 and FourPhonon 1.3, with our own scripts for the force constants", "known_error": "In our test of r²SCAN near 300 K on 7 crystals with such strongly damped phonons, it was typically a factor of 1.4 from the measured value, and mostly too low."}, "notes": ["Se and S are ordered here on sites with like surroundings, over which a real sample may mix them at random. The conductivity is the ordered model's. Scattering by disorder is left out, so the disordered alloy's may be several times lower, above all where it mixes unlike masses.", "The conductivity is a mean over directions, for the perfect lattice as it is at 0 K, whether or not that survives to this temperature.", "The force constants were fitted to the forces in 178 randomly displaced supercells, with Born charges found by perturbation theory with r²SCAN.", "The strongest bonds set the cubic forces' share, which says little of a loosely held atom.", "The carriers' medians are weighted by the heat that each mode carries, and that of the free path needn't be the product of the other two. These medians follow whichever modes still carry the heat, so more scattering can raise them.", "Branches are counted from the lowest at each wavevector.", "The phonons' mesh has 1,210 wavevectors, and a listed mode's share of the heat is that of all its equivalent wavevectors together. The modes nearest Γ also stand for the longer waves that the mesh misses, so their shares, and those of the lowest frequencies, depend on the mesh. The four-phonon rates are sampled at random, so the lifetime and share of a mode that is scattered mostly that way can be far off.", "Tunnelling between branches is in the conductivity, and is left out of the shares of the heat and of the medians.", "The grains' walls are taken to scatter every phonon. The values by axis within one grain have the bulk crystal's tunnelling.", "Wavevectors q are in the reciprocal axes of the conventional cell.", "The remaining notes are on the crystal's structure and ground state.", "r²SCAN puts Cu's and Ag's filled d levels too high, so such a compound's gap is typically 0.6 to 1.1 eV too narrow, and can close."], "caution": "Some of these results are doubtful; see the notes after them.", "structure": {"cell": {"a": 11.926, "b": 5.38, "c": 5.397, "beta": 116.67}, "sites": [["Cu", "4c", 0.1324, 0, 0.8679], ["Ga", "4c", 0.1267, 0.4804, 0.3825], ["Se", "2a", 0, 0.7444, 0], ["S", "2b", 0, 0.2353, 0.5], ["S", "4c", 0.2498, 0.2355, 0.2522]], "relaxed_in": "r²SCAN", "starting_structure": "a calculated one from the Open Quantum Materials Database"}, "values": {"conductivity_W_per_m_K": 4.1, "conductivity_by_axis_W_per_m_K": {"a": 4.1, "b": 3.8, "c": 4.2}, "principal_conductivities_W_per_m_K": [3.8, 4.1, 4.3], "isotopically_pure_conductivity_W_per_m_K": 4.1, "conductivity_in_100_nm_grains_W_per_m_K": 2.2, "conductivity_by_axis_within_one_100_nm_grain_W_per_m_K": {"a": 2.3, "b": 2.0, "c": 2.2}, "frequency_below_which_heat_is_carried_in_100_nm_grains_cm-1": {"50%": 47, "90%": 93}, "percent_of_heat_by_the_lowest_three_branches_in_100_nm_grains": 87, "lattice_thermal_diffusivity_mm2_per_s": 1.9, "isochoric_heat_capacity_MJ_per_m3_K": 2.09, "heat_carriers": {"median_free_path_nm": 76, "median_speed_km_per_s": 2.8, "median_lifetime_ps": 25, "percent_of_heat_capacity_that_carries_half_the_heat": 0.36}, "frequency_below_which_heat_is_carried_cm-1": {"50%": 36, "90%": 65}, "percent_of_heat_by_frequency_cm-1": {"0 to 20": 17, "20 to 30": 18, "30 to 40": 19, "40 to 50": 19, "50 to 60": 12, "60 to 70": 7, "70 to 80": 1, "80 to 90": 1, "90 to 100": 1, "over 100": 5}, "percent_of_heat_by_branch": {"1": 40, "2": 33, "3": 20, "4": 1, "5": 1, "6": 1, "7 to 24": 5}, "modes_that_carry_the_most_heat": [{"branch": 1, "at": "q = (0, 0, 1/11)", "equivalent_wavevectors": 2, "frequency_cm-1": 16, "speed_km_per_s": 3.3, "lifetime_ps": 150, "percent_of_heat": 3.3}, {"branch": 3, "at": "q = (0, 1/11, 0)", "equivalent_wavevectors": 2, "frequency_cm-1": 27, "speed_km_per_s": 4.7, "lifetime_ps": 68, "percent_of_heat": 3.0}, {"branch": 3, "at": "q = (1/5, 0, 0)", "equivalent_wavevectors": 2, "frequency_cm-1": 30, "speed_km_per_s": 4.7, "lifetime_ps": 57, "percent_of_heat": 2.7}, {"branch": 2, "at": "q = (0, 1/11, 0)", "equivalent_wavevectors": 2, "frequency_cm-1": 19, "speed_km_per_s": 3.1, "lifetime_ps": 120, "percent_of_heat": 2.5}, {"branch": 1, "at": "q = (1/5, 0, −1/11)", "equivalent_wavevectors": 2, "frequency_cm-1": 16, "speed_km_per_s": 2.8, "lifetime_ps": 140, "percent_of_heat": 2.5}, {"branch": 3, "at": "q = (0, 0, 1/11)", "equivalent_wavevectors": 2, "frequency_cm-1": 33, "speed_km_per_s": 5.2, "lifetime_ps": 41, "percent_of_heat": 2.3}, {"branch": 2, "at": "q = (1/5, 1/11, −1/11)", "equivalent_wavevectors": 4, "frequency_cm-1": 24, "speed_km_per_s": 3.1, "lifetime_ps": 64, "percent_of_heat": 2.2}, {"branch": 3, "at": "q = (1/5, 1/11, 0)", "equivalent_wavevectors": 4, "frequency_cm-1": 43, "speed_km_per_s": 4.9, "lifetime_ps": 24, "percent_of_heat": 2.1}], "heat_capacity_weighted_anharmonic_linewidth_percent_of_frequency": 6.0, "cubic_forces_at_classical_thermal_displacements_percent_of_harmonic": 29, "four_phonon_percent_of_heat_carrying_phonons_scattering": 21, "tunnelling_percent_of_conductivity": 5}, "ground_state": {"method": "r²SCAN", "program": "dft", "energy_above_hull_meV_per_atom": 5, "magnetic_order": "none"}, "notes_on_the_results": {"notes": ["The direction of the lowest principal value lies along b.", "The conductivity would be 26% higher without four-phonon scattering, and 1% lower in the relaxation-time approximation.", "Our own correction for the longest sound waves, which phono3py's mesh samples poorly, gives 17% of the conductivity.", "Tunnelling isn't calculated again for the mean values without four-phonon scattering, with one isotope of each element and in grains, but is held at 0.20 W/(m K).", "By the fitted force constants, the lowest optical mode at Γ is 76 cm⁻¹, with 67% of its kinetic energy on Cu, 11% on Ga, 11% on Se and 10% on S; and the lowest mode of the waves that double the cell, at q = (1/2, 1/2, 1/2), is 62 cm⁻¹, with 55% of its kinetic energy on Cu and 28% on Se.", "At 600 K its phonons are strongly damped. Heat then also shifts their frequencies, which is left out, and can change the value by a third or more.", "A separate calculation of its harmonic spectrum, by frozen waves, found no imaginary mode at its own wavevectors."]}, "run_times": {"this_property": ["Drawing of randomly displaced supercells: 2 s on 4 vCPUs (AMD EPYC).", "r²SCAN single point, 138 runs: from 10 s (24 atoms, 12 k-points) to 2.0 min (40 atoms, 12 k-points) on 4 vCPUs, summing to 52 min.", "r²SCAN single point, 44 runs: from 8 s (40 atoms, 9 k-points) to 23 s (40 atoms, 24 k-points) on 16 vCPUs, summing to 7.7 min.", "r²SCAN DFPT permittivity and Born charges with their ground state (8 atoms, 128 k-points, 432-point k-mesh for the density and further k-points of its own for the field's response): 3.0 min on 16 vCPUs (Intel Xeon).", "phono3py and FourPhonon, phonon Boltzmann transport with three-phonon scattering and randomly sampled four-phonon processes, after a fit of force constants to given forces (8 atoms, 1,210 three-phonon q-points): 3.8 min on 16 vCPUs (AMD EPYC).", "Together these used 7.3 vCPU-hours."]}}